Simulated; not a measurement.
{"reaction": "Ta(NtBu)(NMe2)3 → Ta(NtBu)H(NMe2)2 + MeN=CH2", "what": "β-Hydride elimination from NMe2 in (tert-butylimido)tris(dimethylamido)tantalum, in the gas", "ligands": {"NtBu": "tert-butylimido", "NMe2": "dimethylamido"}, "about": "Each species is calculated as one uncharged molecule in vacuum, in its lowest form found, whatever its form in a real solid, liquid or vapour. Molecules are chosen to fill series, and some have never been made.", "series": ["β-Hydride elimination from NMe2 in M(NtBu)(NMe2)3, in the gas", "β-Hydride elimination from X in Ta(NtBu)X3, in the gas", "β-Hydride elimination from NMe2 in Ta(NMe2)3Z (Z doubly bound), in the gas"], "method": {"program": "The DFT code, in Gaussian basis sets, with all electrons and scalar relativity (X2C).", "structures": "Shapes, conformers and spins were searched with the learned potential OrbMol-v2. The lowest few of each spin were then relaxed in PBE0-D3(BJ), which also gave the harmonic vibrations. That used x2c-TZVPPall on C and H, and the energies' basis on other atoms.", "energies": "Single points on those structures, each with a search for lower electronic states, in x2c-TZVPPall (quadruple zeta from K on) with added diffuse functions, and with no counterpoise correction. Open shells are unrestricted, and so is a singlet where that lowers it. Each species has the spin that is lowest in ωB97M-V, which is the main method. ωB97M(2) is a double hybrid.", "CCSD(T)": "On restricted Hartree–Fock orbitals, in x2c-TZVPPall, plus MP2's change on going to x2c-QZVPPall with added diffuse functions. Hf to Hg instead have cc-pwCVTZ-PP and cc-pwCVQZ-PP, with core potentials. The valence is correlated, with any shells just under it, and the rest is frozen. It isn't extrapolated to a complete basis.", "thermal_terms": "An ideal gas at 1 bar, of rigid rotors with PBE0-D3(BJ)'s unscaled harmonic vibrations. The entropy of modes under about 100 cm⁻¹ is damped by Grimme's formula. Only one conformer counts, so entropies and free energies of floppy molecules are rough. All the methods share these terms, and the spin–orbit shift.", "charges_and_bond_orders": "Intrinsic charges and spin populations come from the DFT code's own form of intrinsic atomic orbitals, and bond orders are Wiberg–Mayer indices in similar orbitals.", "spin_orbit_coupling": "Its shift is that of self-consistent two-component PBE0, in a triple-zeta basis with spin–orbit core potentials on heavy atoms. A light degenerate radical has its first-order lowering instead, and a free F, Cl or Br atom has its hydride's shift plus that lowering (an atom's from the DFT code's built-in PBE atom)."}, "check_against_measurements": "This kind of step is unchecked, as the check had no such case. On 16 measured enthalpies of reductive elimination (of H2, CH4, SiH4 or a halogen, mostly from groups 13 and 14), ωB97M-V is off by a mean of 11 kJ/mol (3.7%), and passes the marks that were set beforehand.", "check_of_the_search": "Of 139 random reactions that were searched again, with 2.5 times the effort and other random starts, 0 of 263 species and 2 of 32 saddles came out over 4 kJ/mol lower. The largest fall in a barrier was 41 kJ/mol (13%). The reaction enthalpies moved by a mean of 0.1 kJ/mol (0.04%). That leaves out 1 whose repeat hadn't ended.", "products_less_reactants": {"enthalpy_at_298_K_kJ_per_mol": {"ωB97M-V": 182.6, "PBE0-D3(BJ)": 194.5, "r²SCAN-D4": 190.1, "ωB97M(2)": 186.2, "CCSD(T)": 183.6}, "agreement": "The 5 values agree on its sign. They span 12 kJ/mol, or 7% of ωB97M-V's.", "its_parts_kJ_per_mol": {"ωB97M-V electronic energy": 200.0, "spin–orbit shift": -0.3, "PBE0-D3(BJ) zero-point energy": -17.8, "heating to 298 K": 0.6}, "PBE0-D3(BJ)_entropy_at_298_K_J_per_mol_K": 191, "ωB97M-V_Gibbs_energy_at_1_bar_kJ_per_mol": {"298 K": 126, "500 K": 85, "700 K": 45}, "D3(BJ)_dispersion's_part_of_PBE0's_value_kJ_per_mol": 20.1}, "barrier": {"path": "One step, in the reactant's spin, in which a hydrogen moves from the ligand's β carbon to the centre, through a four-membered ring. No other mechanism was searched, and one may be faster.", "search": "It's the lowest found in 48 tries with the learned potential OrbMol-v2, refined in PBE0-D3(BJ). Only the potential's own saddle, which lies close by, was followed downhill to both sides.", "check_against_measurements": "This reaction counts as unchecked, as the check had too few cases like it. A check on 9 measured activation energies (of β-hydride elimination from alkyls of B, Al and Ga, and of the decay of SiH4, Si2H6 and GeH4) missed its marks, as only 5 gave a saddle in PBE0. With ωB97M-V added for such saddles, 9 of the same cases give one, and ωB97M-V is off by a mean of 10 kJ/mol (6.3%), and most on Si2H6, whose saddle lies under its products. Its changes between like molecules are 83% off, and too few are clear for a verdict.", "from_the_separate_reactants_to_the_saddle_without_tunnelling": {"enthalpy_at_298_K_kJ_per_mol": {"ωB97M-V": 186.7, "PBE0-D3(BJ)": 189.4, "r²SCAN-D4": 178.4, "ωB97M(2)": 181.4, "CCSD(T)": 180.9}, "agreement": "The 5 values agree on its sign. They span 11 kJ/mol, or 6% of ωB97M-V's.", "its_parts_kJ_per_mol": {"ωB97M-V electronic energy": 199.3, "spin–orbit shift": 0.4, "PBE0-D3(BJ) zero-point energy": -10.3, "heating to 298 K": -2.8}, "PBE0-D3(BJ)_entropy_at_298_K_J_per_mol_K": -11, "ωB97M-V_Gibbs_energy_at_1_bar_kJ_per_mol": {"298 K": 190, "500 K": 191, "700 K": 192}, "D3(BJ)_dispersion's_part_of_PBE0's_value_kJ_per_mol": -3.7}, "saddle_in_PBE0-D3(BJ)": {"imaginary_wavenumber_cm⁻¹": 195, "breaking": [{"bond": "C–H", "length_Å": 1.827, "order": 0.23}, {"bond": "Ta–N", "length_Å": 2.492, "order": 0.23}], "forming": [{"bond": "Ta–H", "length_Å": 1.862, "order": 0.51}], "moving_hydrogen's_intrinsic_charge_e": -0.24, "centre's_intrinsic_charge_e": 1.27, "atoms_Å": "Ta 0.000 0.000 0.000; C -2.869 -1.902 -1.821; C -1.557 -2.469 -1.277; C -1.850 -3.597 -0.286; C -0.719 -3.005 -2.438; N -0.835 -1.438 -0.603; H -3.491 -1.525 -1.007; H -3.433 -2.670 -2.357; H -2.665 -1.077 -2.505; H -2.403 -4.406 -0.769; H -2.442 -3.223 0.551; H -0.918 -4.002 0.113; H 0.221 -3.423 -2.074; H -1.256 -3.788 -2.978; H -0.486 -2.198 -3.135; C 2.250 -2.082 0.224; N 1.812 -0.715 0.408; C 2.838 0.046 1.093; H 2.500 -2.547 1.187; H 1.472 -2.669 -0.254; H 3.155 -2.122 -0.398; H 2.522 1.075 1.256; H 3.765 0.066 0.503; H 3.083 -0.408 2.062; C -0.094 3.367 0.389; N 0.875 2.331 0.095; C 1.047 2.082 -1.165; H 0.151 3.843 1.338; H -1.099 2.938 0.484; H -0.119 4.134 -0.393; H -0.209 0.845 -1.646; H 0.649 2.722 -1.957; H 1.848 1.408 -1.461; C -2.431 -0.038 1.884; N -1.138 0.523 1.559; C -0.611 1.250 2.694; H -2.825 -0.602 1.042; H -2.370 -0.708 2.753; H -3.148 0.755 2.135; H 0.388 1.636 2.489; H -1.255 2.099 2.961; H -0.547 0.602 3.578"}}, "rates": {"method": "Transition-state theory for this one path, with no tunnelling or recrossing. It's capped where the step or its reverse would outrun the collisions of hard spheres 5 Å across. It's the forward rate alone, in the high-pressure limit, so a small molecule at a reactor's pressure can be far slower, and a surface far faster. The rates aren't checked against measurements, and an error of 10 kJ/mol changes one 8-fold at 300 °C. The methods share their entropies, whose error can be tenfold too, and isn't in the spread.", "200 °C": {"log10_of_the_rate_per_s": {"ωB97M-V": -8.1, "PBE0-D3(BJ)": -8.4, "r²SCAN-D4": -7.2, "ωB97M(2)": -7.5, "CCSD(T)": -7.4}, "spread_across_methods_in_powers_of_ten": 1.2, "in_ωB97M-V": {"set_by": "the saddle", "ΔH_kJ_per_mol": 186, "log10_of_the_prefactor_of_exp(−ΔH/RT)_per_s": 12.4}}, "300 °C": {"log10_of_the_rate_per_s": {"ωB97M-V": -4.4, "PBE0-D3(BJ)": -4.6, "r²SCAN-D4": -3.6, "ωB97M(2)": -3.9, "CCSD(T)": -3.8}, "spread_across_methods_in_powers_of_ten": 1.0, "in_ωB97M-V": {"set_by": "the saddle", "ΔH_kJ_per_mol": 186, "log10_of_the_prefactor_of_exp(−ΔH/RT)_per_s": 12.6}}, "400 °C": {"log10_of_the_rate_per_s": {"ωB97M-V": -1.7, "PBE0-D3(BJ)": -1.9, "r²SCAN-D4": -1.1, "ωB97M(2)": -1.3, "CCSD(T)": -1.3}, "spread_across_methods_in_powers_of_ten": 0.9, "in_ωB97M-V": {"set_by": "the saddle", "ΔH_kJ_per_mol": 185, "log10_of_the_prefactor_of_exp(−ΔH/RT)_per_s": 12.7}}}, "species": [{"species": "Ta(NtBu)(NMe2)3", "name": "(tert-butylimido)tris(dimethylamido)tantalum", "formula": "C10H27N4Ta", "spin": "singlet", "starts_relaxed": {"by the learned potential": 40, "by DFT, until clearly higher": 2}, "in_PBE0-D3(BJ)": {"bonds_to_the_centre": [{"ligand": "NtBu", "count": 1, "distances_Å": {"Ta–N": 1.77}, "bond_order": 2.04, "relaxed_force_constant_N_per_m": 739, "ligand's_intrinsic_charge_e": -0.42}, {"ligand": "NMe2", "count": 3, "distances_Å": {"Ta–N": 1.995}, "bond_order": 0.92, "relaxed_force_constant_N_per_m": 334, "ligand's_intrinsic_charge_e": -0.32}], "angles_degrees": {"N–Ta–N": [109, 110]}, "centre's_charge_e": {"intrinsic": 1.39, "Bader": 2.56}, "dipole_moment_D": 1.49, "highest_filled_level_eV": -5.67, "orbital_gap_eV": 5.37, "zero_point_energy_kJ_per_mol": 975.5, "entropy_at_298_K_J_per_mol_K": 642, "strongest_harmonic_infrared_bands_[cm⁻¹,km/mol]": [[993, 349], [1296, 214], [1348, 381], [2973, 636], [3010, 238]], "atoms_Å": "Ta 0.000 0.000 0.000; C -1.579 -1.748 -3.206; C -1.456 -2.238 -1.763; C -2.850 -2.506 -1.194; C -0.635 -3.526 -1.729; N -0.805 -1.238 -0.975; H -2.157 -0.823 -3.243; H -2.077 -2.494 -3.831; H -0.589 -1.553 -3.624; H -3.369 -3.270 -1.777; H -3.447 -1.592 -1.213; H -2.776 -2.849 -0.161; H -0.540 -3.887 -0.703; H -1.109 -4.308 -2.328; H 0.366 -3.347 -2.126; C 2.385 -1.965 0.355; N 1.836 -0.636 0.449; C 2.827 0.326 0.871; H 2.770 -2.307 1.326; H 1.623 -2.668 0.024; H 3.221 -2.004 -0.358; H 2.416 1.340 0.899; H 3.684 0.350 0.183; H 3.214 0.099 1.874; C 0.323 2.935 -0.370; N 0.094 1.688 -1.059; C -0.108 1.885 -2.472; H 0.434 2.784 0.709; H -0.515 3.632 -0.508; H 1.234 3.437 -0.728; H -0.289 0.933 -2.967; H -0.968 2.542 -2.666; H 0.770 2.353 -2.939; C -2.407 -0.115 1.968; N -1.057 0.290 1.666; C -0.423 0.926 2.796; H -2.859 -0.601 1.106; H -2.436 -0.818 2.813; H -3.030 0.748 2.242; H 0.616 1.192 2.576; H -0.944 1.848 3.090; H -0.401 0.263 3.672"}}, {"species": "Ta(NtBu)H(NMe2)2", "name": "(tert-butylimido)bis(dimethylamido)hydridotantalum", "formula": "C8H22N3Ta", "spin": "singlet", "starts_relaxed": {"by the learned potential": 32, "by DFT, until clearly higher": 2}, "in_PBE0-D3(BJ)": {"bonds_to_the_centre": [{"ligand": "NtBu", "count": 1, "distances_Å": {"Ta–N": 1.759}, "bond_order": 2.11, "relaxed_force_constant_N_per_m": 762, "ligand's_intrinsic_charge_e": -0.37}, {"ligand": "H", "count": 1, "distances_Å": {"Ta–H": 1.796}, "bond_order": 0.78, "relaxed_force_constant_N_per_m": 180, "ligand's_intrinsic_charge_e": -0.34}, {"ligand": "NMe2", "count": 2, "distances_Å": {"Ta–N": 1.98}, "bond_order": 0.99, "relaxed_force_constant_N_per_m": 340, "ligand's_intrinsic_charge_e": -0.28}], "angles_degrees": {"H–Ta–N": [105, 108], "N–Ta–N": [108, 119]}, "centre's_charge_e": {"intrinsic": 1.27, "Bader": 2.42}, "dipole_moment_D": 2.67, "highest_filled_level_eV": -6.44, "orbital_gap_eV": 6.09, "zero_point_energy_kJ_per_mol": 778.5, "entropy_at_298_K_J_per_mol_K": 573, "strongest_harmonic_infrared_bands_[cm⁻¹,km/mol]": [[989, 162], [1296, 123], [1352, 364], [1796, 230], [2989, 379]], "atoms_Å": "Ta 0.000 0.000 0.000; C 0.147 -3.939 0.396; C -0.304 -3.076 -0.783; C 0.563 -3.377 -2.006; C -1.769 -3.365 -1.107; N -0.163 -1.697 -0.432; H 1.189 -3.730 0.643; H 0.051 -5.001 0.158; H -0.461 -3.725 1.277; H 0.466 -4.424 -2.303; H 1.613 -3.176 -1.787; H 0.262 -2.746 -2.844; H -2.102 -2.736 -1.934; H -1.906 -4.413 -1.386; H -2.400 -3.153 -0.242; H -0.639 0.901 -1.416; C 2.304 1.754 0.587; N 1.927 0.422 0.167; C 3.079 -0.432 0.006; H 1.432 2.412 0.665; H 2.982 2.219 -0.138; H 2.806 1.748 1.564; H 2.768 -1.428 -0.304; H 3.764 -0.030 -0.752; H 3.643 -0.520 0.945; C -2.081 -0.521 2.245; N -1.191 0.370 1.538; C -1.158 1.682 2.145; H -2.085 -1.502 1.773; H -1.775 -0.639 3.293; H -3.107 -0.132 2.245; H -0.512 2.367 1.586; H -2.157 2.135 2.161; H -0.788 1.645 3.179"}}, {"species": "MeN=CH2", "name": "N-methylmethanimine", "formula": "C2H5N", "smiles": "C=NC", "spin": "singlet"}], "run_times": ["search over shapes, conformers and spins, with the learned potential OrbMol-v2, 3 runs (8 to 42 atoms): 23 to 452 s each on 4 vCPUs (AMD EPYC).", "PBE0-D3(BJ) relaxations and vibrations, in the DFT code, 2 runs (34 to 42 atoms): 536 to 636 s each on 16 vCPUs (AMD EPYC).", "single points in four functionals, with PBE0's charges and bond orders, in the DFT code, 3 runs (34 to 42 atoms): 156 to 466 s each on 16 vCPUs (AMD EPYC).", "PBE0-D3(BJ) relaxations and vibrations, in the DFT code (8 atoms): 34 s on 4 vCPUs (AMD EPYC).", "single points in four functionals, with PBE0's charges and bond orders, in the DFT code (8 atoms): 23 s on 4 vCPUs (AMD EPYC).", "PBE0 single points without and with spin–orbit coupling, in the DFT code, 3 runs (34 to 42 atoms): 15 to 45 s each on 16 vCPUs (AMD EPYC).", "CCSD(T) in a triple-zeta basis, and MP2 in a quadruple-zeta one, in the DFT code, 3 runs (34 to 42 atoms): 66 to 199 s each on one H200.", "PBE0 single points without and with spin–orbit coupling, in the DFT code (8 atoms): 4 s on 4 vCPUs (AMD EPYC).", "CCSD(T) in a triple-zeta basis, and MP2 in a quadruple-zeta one, in the DFT code (8 atoms): 6 s on 8 vCPUs (AMD EPYC).", "search for the saddle point, with the learned potential OrbMol-v2 (42 atoms): 3,493 s on 4 vCPUs (AMD EPYC).", "PBE0-D3(BJ) saddle search and vibrations, in the DFT code (42 atoms): 673 s on 16 vCPUs (AMD EPYC)."]}